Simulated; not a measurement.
{"formula": "Zr4Co4Si7", "space_group": "I4/mmm", "property": "optical response and colour of a metal", "method": {"name": "r²SCAN", "program": "dft", "known_error": "In our tests on 21 metals, its reflectance near 633 nm missed the measured one by 4 percentage points in the median, but by 19 to 28 in copper, TiN and AuAl₂, and in an earlier test by 38 in VN."}, "notes": ["The spectrum is that of independent particles, without local fields or spin–orbit coupling. The free electrons' damping isn't calculated, but taken as 0.1 eV. The transitions between bands are smeared by 0.1 eV, and their lifetimes, which would smooth peaks and dips, are left out.", "A reflectance is a flat surface's at normal incidence, and the colour is that of its mirror reflection in daylight. They and ε are means over polarisations. The film is free-standing and has that mean ε, and the sunlight is AM1.5G. The sphere is far smaller than the wavelength, and a value for a range is a mean over photon energy.", "The lowest plasmon is taken as the first energy at which ε₁ rises through zero with an ε₂ under 2, or under 5 if that zero is sharp. The strongest peak of energy loss can lie far higher. Over 8 eV ε₁ often grazes zero, so the plasmon can be many eV wide, and another zero could have counted. Its energy hasn't been tested against measurement.", "The remaining notes are on the crystal's structure and ground state.", "r²SCAN puts the magnetic metals Cr, Fe and Co too low in energy beside many of their compounds, so one that has been made can seem unstable, most of all where that element is among its competing phases."], "structure": {"cell": {"a": 12.879, "c": 5.041}, "sites": [["Zr", "8h", 0.3621, 0.3621, 0], ["Zr", "8i", 0.1976, 0, 0], ["Co", "16k", 0.1473, 0.6473, 0.25], ["Si", "4e", 0, 0, 0.249], ["Si", "8h", 0.2116, 0.2116, 0], ["Si", "8i", 0.4082, 0, 0], ["Si", "8j", 0.1952, 0.5, 0]], "relaxed_in": "r²SCAN", "starting_structure": "a calculated one from the Materials Project"}, "values": {"unscreened_plasma_energy_of_free_electrons_eV": 2.17, "least_unscreened_plasma_energy_over_polarisations_eV": 1.69, "polarisation_of_plasmon_and_onset": "along c", "lowest_plasmon_eV": 20.16, "interband_onset_eV": null, "reflectance_percent": {"450 nm": 45, "550 nm": 45, "633 nm": 46, "650 nm": 47}, "permittivity_at_633_nm": {"ε1": 4.9, "ε2": 16}, "interband_ε2": {"0.5 eV": 77, "0.75 eV": 51, "1 eV": 31, "1.25 eV": 26, "1.5 eV": 20, "2 eV": 16, "3 eV": 15, "5 eV": 12}, "colour_CIELAB": {"L*": 73, "a*": 0, "b*": 0, "C*": 0}, "sunlight_absorbed_by_an_opaque_piece_percent": 48, "daylight_through_a_10_nm_film_percent": 28, "width_of_hyperbolic_range_eV": 0.0, "absorption_of_a_small_sphere_in_water_um2_per_um3": {"400 to 700 nm": 13, "700 to 1350 nm": 6.1}, "mean_interband_ε2_from_800_to_2500_nm": 37}, "ground_state": {"method": "r²SCAN", "program": "dft", "energy_above_hull_meV_per_atom": 10, "magnetic_order": "none"}, "notes_on_the_results": {"notes": ["The free electrons' plasma energy is 2.17 eV (1.7 across c and 2.9 along c). The plasmon is given for light polarised along c, where the crystal conducts best. That polarisation's ε₁ first rises through zero at 1.41 eV, but with an ε₂ of 17 that is too damped to count as a plasmon. The lowest zero that is sharp, or has little loss, is the plasmon at 20.16 eV.", "Up to 8 eV, the mean ε₂ of the transitions between bands has a local peak of 13 at 6.0 eV. For light polarised along c, the ε₂ of the transitions between bands is already over 1 at 0.3 eV, the lowest energy that is looked at, so no onset is given. A clear window, in which it stays under 1 just above the plasmon, is looked for only where the plasmon lies under 5 eV.", "At 633 nm, depending on the polarisation, it reflects 48% across c and 41% along c, a contrast of 7 points.", "The absorption of a small sphere of it in water has no strong, clear peak between 0.5 and 5 eV, but rises to 33 μm² per μm³ by 5 eV. The sphere's plasmon needs ε₁ near −3.5 and a small ε₂.", "From 5.65 eV to 6.26 eV, ε₁ is negative for one polarisation and positive for another, and that is the widest of several such stretches. But to count as hyperbolic it has to be larger in size than ε₂ in both, and no such range is 0.05 eV wide. Within that stretch it comes nearest at 6.02 eV, where ε is 1.1 + 14i across c and −1.1 + 13i along c."]}, "run_times": {"this_property": ["r²SCAN single point with independent-particle optics (30 atoms, 160 k-points, 209 empty bands): 57 min on 16 vCPUs (AMD EPYC)."]}}